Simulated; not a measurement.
{"formula": "Ca2ZnSi2", "space_group": "C2/m", "property": "magnetic moments under pressure", "method": {"name": "r²SCAN, from cells of slightly less and more volume with the shape and atoms relaxed, at 0 K", "program": "dft", "known_error": "In our tests of r²SCAN on three strongly magnetic metals, the net moment's fall with pressure was within 12% of the measured one in two of them, but three times too small in YFe₂, and in 29 crystals whose d ln m/d ln V was 1 or more, another meta-GGA found no magnetic order in half, and typically differed by a factor of two in the rest."}, "caution": "The crystal's structure or ground state is in some doubt; see the notes after the results.", "values": {"log_moment_slope_with_log_volume": 1.25, "hydrostatic_bulk_modulus_GPa": 53.9}, "structure": {"cell": {"a": 10.98, "b": 4.251, "c": 10.58, "beta": 116.2}, "sites": [["Ca", "4i", 0.1043, 0, 0.4053], ["Ca", "4i", 0.2879, 0, 0.846], ["Zn", "4i", 0.4378, 0, 0.1842], ["Si", "4i", 0.0382, 0, 0.9126], ["Si", "4i", 0.3915, 0, 0.3929]], "relaxed_in": "r²SCAN", "starting_structure": "a calculated one from the Alexandria database"}, "ground_state": {"method": "r²SCAN", "program": "dft", "energy_above_hull_meV_per_atom": 57, "magnetic_order": "ferromagnetic"}, "notes_on_the_results": {"notes": ["With 2% less and more volume (steps of 0.02 in ln V), and the shape and atoms relaxed, in the same magnetic order, the pressure changes by +1.12 and −1.04 GPa, which is a bulk modulus of 53.9 GPa. Each 1% of volume changes a by 0.39%, b by 0.25% and c by 0.25%, and the angles too.", "The integral of the spin density's size, which is 0.07 μB per atom, changes by −2.86% when squeezed and by +2.14% when stretched, so d ln m/d ln V is 1.25. The net moment changes by −0.005 and +0.003 μB per formula unit.", "The remaining notes are on the crystal's structure and ground state.", "DFT often gives a metal weak moments that the real one lacks, so this one's may not be real."]}, "run_times": {"this_property": ["r²SCAN relaxation in a fixed cell, 9 runs (10 atoms, 480 k-points, spin-polarised): from 21 s (2 steps) to 92 s (5 steps) on 16 vCPUs, summing to 7.3 min."]}}